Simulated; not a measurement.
{"formula": "InGa6Al", "space_group": "P4/mmm", "property": "orbital make-up of the electronic states", "method": {"name": "r²SCAN, with Löwdin's projections of the states", "program": "our DFT code", "known_error": "In our tests on 61 crystals, our DFT code and VASP agreed within 0.05 eV on a centre and 1 point on a share nine times in ten, but another choice of orbitals often changes a share by 10 to 60% of itself, and typically moves a centre by 0.1 eV, or by 0.3 for an early metal's d and 0.7 for a metal's p."}, "notes": ["Our DFT code projects the states on free atoms' orbitals, made orthogonal by Löwdin's method, and our own script averages over energy, so counts and shares are approximate.", "A shell's centre is the mean energy of the middle 80% of its filled states, over all its element's atoms, and its marks are the means around their 10% and 90% points. Its count includes its share of the bonds, so a formally empty shell has one too.", "Energies are from the Fermi level, and states are counted down to −17 eV. A shell may have gaps between its marks, so its centre is a mean and needn't be a level. Weight in a distant band can pull a mark far out, and the centre too.", "Densities of states are of both spins, and are converged to about 5%, except beside narrow peaks and in dips. Those at the Fermi level are averaged over about 0.1 eV, so beside a steep edge they take in its tail.", "The rest of the states lies in shells that aren't named, such as most elements' outer s, or in no orbital, as between the atoms.", "These states are calculated without spin–orbit coupling, which would split In 5p."], "values": {"filled_shells": {"In 5s": {"electrons_per_atom": 1.1, "centre_eV": -4.76, "lower_mark_eV": -9.5, "upper_mark_eV": -1.0}, "In 5p": {"electrons_per_atom": 1.7, "centre_eV": -4.52, "lower_mark_eV": -9.3, "upper_mark_eV": -0.7}, "Ga 4s": {"electrons_per_atom": 1.2, "centre_eV": -5.24, "lower_mark_eV": -9.9, "upper_mark_eV": -1.1}, "Ga 4p": {"electrons_per_atom": 1.8, "centre_eV": -4.2, "lower_mark_eV": -9.1, "upper_mark_eV": -0.7}, "Al 3p": {"electrons_per_atom": 1.8, "centre_eV": -4.85, "lower_mark_eV": -9.8, "upper_mark_eV": -0.9}}, "states_at_the_fermi_level_per_eV_per_atom": 0.36, "mean_states_per_eV_per_atom_in_ranges_from_the_fermi_level": {"−1.5 to 0 eV": 0.37, "−0.3 to 0 eV": 0.37, "0 to 0.3 eV": 0.36, "0 to 1.5 eV": 0.4}, "shares_at_the_fermi_level_percent": {"Ga 4p": 52, "Ga 4s": 22, "In 5p": 8, "Al 3p": 7, "In 5s": 4, "the rest": 7}, "states_at_the_fermi_level_per_eV_per_atom_of_its_element": {"In 5s": 0.1, "In 5p": 0.23, "Ga 4s": 0.11, "Ga 4p": 0.25, "Al 3p": 0.19}}, "structure": {"cell": {"a": 4.008, "c": 9.323}, "sites": [["In", "1a", 0, 0, 0], ["Ga", "1c", 0.5, 0.5, 0], ["Ga", "1d", 0.5, 0.5, 0.5], ["Ga", "4i", 0, 0.5, 0.2691], ["Al", "1b", 0, 0, 0.5]], "relaxed_in": "r²SCAN", "starting_structure": "a calculated one from the Alexandria database"}, "ground_state": {"method": "r²SCAN", "program": "our DFT code", "energy_above_hull_meV_per_atom": 137, "magnetic_order": "none"}, "notes_on_the_results": {"notes": ["Within 1.5 eV of the Fermi level the density of states, per eV and atom and averaged over about 0.1 eV, is highest (0.45) at +1.20 eV. Within 1.5 eV of the Fermi level it is lowest (0.34) at the lower end of that range."]}, "run_times": {"this_property": ["Our DFT code, r²SCAN single point with density of states (8 atoms, 324 k-points, 1,792-point k-mesh for the density of states): 50 s on 4 vCPUs (Intel Xeon)."]}}